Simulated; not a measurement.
{"formula": "La2Au9Zn3", "space_group": "C222", "property": "relaxed structure and formation energy", "method": {"name": "r²SCAN", "program": "dft", "known_error": "On alloys and other crystals with few anions or none in our tests, it missed measured formation enthalpies by 0.05 eV per atom and volumes by 1.5% on average. Its competing phases and elements may have used any of our builds. Put on one zero, their energies agreed within 0.13 meV per atom in nine of ten, but about one magnetic run in fifty ended in another state."}, "notes": ["A learned potential took the relaxation's first steps, and DFT finished it. No distortion of lower symmetry was looked for, except any that an order of spins or orbitals brings, so the crystal may be unstable against one.", "The values with spin–orbit coupling rest on a further run, with no atom moved. All the others leave it out.", "The hull is built from a list of measured and predicted phases of these elements, in the same method. Most of those were relaxed by a learned potential and then loosely by DFT, which in a few left the potential's cell as it was.", "In our tests the cohesive energies of 22 transition metals missed by 0.4 eV per atom on average, and a compound carries its elements' errors in proportion.", "The states at the Fermi level are averaged over about 0.1 eV.", "A label such as Au1 counts that element's sites, in the structure's order.", "The formation energy is relative to double hcp La, fcc Au and hcp Zn.", "Our list of phases has no other structure of this formula, so none was compared."], "values": {"formation_energy_eV_per_atom": -0.563, "energy_above_hull_meV_per_atom": 0, "cohesive_energy_eV_per_atom": 3.64, "band_gap_eV": 0.0, "states_at_fermi_level_per_eV_per_atom": 0.35, "unenhanced_sommerfeld_coefficient_mJ_per_K2_per_mol_of_atoms": 0.81, "density_g_per_cm3": 13.82, "volume_Å3_per_atom": 19.29, "magnetic_order": "none", "formation_energy_with_spin_orbit_eV_per_atom": -0.573, "band_gap_with_spin_orbit_eV": 0.0, "states_at_fermi_level_with_spin_orbit_per_eV_per_atom": 0.36, "dimensions_of_bonding": 3, "is_polar": false, "nearest_neighbours_Å": {"Au–Zn": 2.68, "Zn–Zn": 2.68, "Au–Au": 2.79, "La–Au": 3.03}, "neighbours": {"La": "12 Au at 3.03 to 3.41 Å", "Au1": "2 Zn at 2.68 Å and 8 Au (4 at 2.91 and 4 at 2.98 Å)", "Au2": "4 Au (2 at 2.79 and 2 at 2.83 Å), 4 Zn at 2.88 Å and 3 La (1 at 3.03 and 2 at 3.41 Å)", "Au3": "6 Au (2 at 2.82, 2 at 2.91 and 2 at 2.94 Å), 2 Zn at 2.91 Å and 3 La (1 at 3.06 and 2 at 3.25 Å)", "Au4": "5 Au at 2.79 to 2.98 Å, 3 Zn (1 at 2.80, 1 at 2.82 and 1 at 2.97 Å) and 3 La (1 at 3.04, 1 at 3.33 and 1 at 3.35 Å)", "Zn1": "10 Au (2 at 2.68, 4 at 2.91 and 4 at 2.97 Å)", "Zn2 and Zn3": "2 Zn at 2.68 Å and 8 Au at 2.80 to 2.88 Å"}, "shortest_distances_of_other_pairs_Å": {"La–Zn": 3.75}, "lowest_mixture_of_other_formulas": [{"formula": "La14Au51", "space_group": "P-6", "share_of_atoms": 0.404, "formation_energy_eV_per_atom": -0.712, "structure_is_from": "the Materials Project"}, {"formula": "LaAu4Zn2", "space_group": "I4/mmm", "share_of_atoms": 0.391, "formation_energy_eV_per_atom": -0.572, "structure_is_by_analogy": true}, {"formula": "AuZn", "space_group": "P2_13", "share_of_atoms": 0.205, "formation_energy_eV_per_atom": -0.232, "structure_is_by_analogy": true}], "energy_above_that_mixture_meV_per_atom": -4}, "structure": {"cell": {"a": 5.359, "b": 10.039, "c": 10.039}, "sites": [["La", "4k", 0.25, 0.25, 0.2439], ["Au", "2a", 0, 0, 0], ["Au", "4k", 0.25, 0.25, 0.5455], ["Au", "4k", 0.25, 0.25, 0.9394], ["Au", "8l", 0.2476, 0.4476, 0.7405], ["Zn", "2b", 0, 0.5, 0], ["Zn", "2c", 0.5, 0, 0.5], ["Zn", "2d", 0, 0, 0.5]], "relaxed_in": "r²SCAN", "before_relaxation": {"source": "a guess, made by putting other elements into another crystal's structure, and relaxing or resizing it with learned potentials", "space_group": "C222", "cell": {"a": 5.342, "b": 10.045, "c": 10}, "sites": [["La", "4k", 0.25, 0.25, 0.2463], ["Au", "2a", 0, 0, 0], ["Au", "4k", 0.25, 0.25, 0.5484], ["Au", "4k", 0.25, 0.25, 0.9406], ["Au", "8l", 0.2473, 0.4473, 0.7425], ["Zn", "2b", 0, 0.5, 0], ["Zn", "2c", 0.5, 0, 0.5], ["Zn", "2d", 0, 0, 0.5]]}}, "notes_on_the_results": {"notes": ["The AuZn in the mixture lies 10 meV per atom below a measured form, which is in space group Pm-3m (COD 1510322).", "The relaxed crystal is itself among the listed phases, one built by analogy with a form of Ca₂Au₉Zn₃.", "No lower state came from starting with parallel spins."]}, "run_times": {"relaxation_and_ground_state": ["The learned potential PET-MAD, first guess at the structure, which DFT may not use (14 atoms): 15 s on 4 vCPUs (AMD EPYC).", "r²SCAN single point, 2 runs (14 atoms): 23 s (144 k-points, light settings) and 29 s (48 k-points, spin-polarised) on 4 vCPUs (AMD EPYC).", "r²SCAN single point, 3 runs (14 atoms): from 11 s (144 k-points, spin-polarised, light settings) to 19 s (320 k-points) on 16 vCPUs (AMD EPYC), summing to 46 s.", "r²SCAN relaxation, 2 runs (14 atoms): 22 s (144 k-points, 5 steps) and 30 s (320 k-points, 4 steps) on 16 vCPUs (AMD EPYC).", "r²SCAN single point with band energies (14 atoms, 180 k-points, bands at 160 k-points): 29 s on 16 vCPUs (AMD EPYC).", "r²SCAN single point with density of states (14 atoms, 81 k-points, 648-point k-mesh for the density of states): 23 s on 16 vCPUs (Intel Xeon).", "r²SCAN+SOC single point with density of states (14 atoms, 81 k-points, 648-point k-mesh for the density of states): 79 s on 16 vCPUs (AMD EPYC).", "Together these used 66 vCPU-minutes."]}}